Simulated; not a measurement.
{"material": "amorphous Sn₆₆Al₂₈In₆ oxide", "family": "amorphous oxide semiconductors", "design": {"base": "Sn", "second": "Al", "second_percent": 28, "third": "In", "third_percent": 6, "fourth": null, "fourth_percent": 0}, "nominal_atomic_percent": {"Al": 9.89, "In": 2.12, "O": 64.66, "Sn": 23.32}, "method": "One cell of this glass, which learned potentials quenched from the melt and DFT then relaxed. One cell's values scatter about the glass's. Springs kept the hot anions from pairing. So fast a quench leaves more disorder than a real glass has, and the composition may really crystallise or unmix. VASP then calculated the cells in r²SCAN+rVV10 at one k-point, without spin. A cell counts as relaxed if no force is over 0.15 eV/Å. A learned potential proposes how the ions follow a strain or a field, and directions in which it slides are pinned. That can leave one cell's modulus a fifth too high. The moduli are Voigt's averages, an upper bound. Neighbours are counted within 1.32 times the cation's usual distance to its three nearest anions, and their means are over the cations. The mean bond length averages each kind of bond's median. The formation energy is from the elements' crystals and molecules, whose runs had their own cutoff and k-meshes, with no correction. The electrons' responses are plain r²SCAN's. The spectrum is of independent electrons on a finer mesh, with the empty bands raised by HSE06's shift. Tauc's line is fitted where α is 30,000 to 200,000 per cm, and no gap is given where it ends well below the cells' lowest transitions. The index is at 633 nm, from ε∞ in a finite field, with that spectrum's dispersion.", "check_against_measurements": {"summary": "Against measurements on dense films and bulk glasses of oxides and oxynitrides, this method's mean error, and its root-mean-square error in a change, were: density 1% low and 5% (45 cases); Young's modulus 18% low and 21% (29 cases); index 1% high and 3% (34 cases); dielectric constant κ 3% low and 37% (76 cases); Tauc gap 13% low and 23% (31 cases, and 1 with no value). Over amorphous materials of all sorts, they were 1% high and 2% for 50 bond lengths, and 1% high and 13% for 53 coordination numbers. No formation energy or thermal conductivity was compared.", "properties": {"density": {"bar": "met", "least_change_taken_as_resolved": "12%"}, "Young's modulus": {"bar": "missed, with an error in a change of 21% (23% among films), against a bar of 11% and 64% for predicting no change", "least_change_taken_as_resolved": "26%"}, "refractive index": {"bar": "missed, with an error in a change of 4.1% among films, against a bar of 3.5% and 19% for predicting no change", "least_change_taken_as_resolved": "7%"}, "dielectric constant κ": {"bar": "missed, with an error in a change of 37% (45% among films), against a bar of 15% and 90% for predicting no change", "least_change_taken_as_resolved": "57%"}, "mean bond length": {"bar": "missed, with an error in a change of 2.7% among films, against a bar of 2% and 22% for predicting no change", "least_change_taken_as_resolved": "4%"}, "mean coordination number": {"bar": "missed, with an error in a change of 13% (15% among films), against a bar of 10% and 69% for predicting no change", "least_change_taken_as_resolved": "17%"}}}, "atoms_in_the_cell": {"Al": 10, "In": 2, "O": 66, "Sn": 24}, "density_g_per_cm3": 6.014, "youngs_modulus_gpa": 134.09, "mean_coordination": 5.5, "mean_bond_length_angstrom": 2.011, "formation_energy_ev_per_atom": -2.106, "bulk_modulus_gpa": 118.634, "shear_modulus_gpa": 51.116, "failures": [], "structure_from_the_learned_potential": {"cubic_cell_side_angstrom": 10.701, "positions_angstrom": {"Al": [[3.385, 4.929, 6.415], [7.977, 0.588, 9.737], [4.032, 8.835, 0.387], [4.197, 2.179, 7.573], [7.287, 5.473, 7.319], [6.201, 7.783, 6.054], [3.291, 8.317, 6.463], [5.865, 7.178, 9.37], [1.211, 7.189, 0.997], [5.03, 1.198, 0.15]], "In": [[5.125, 9.442, 3.177], [1.264, 8.997, 4.014]], "O": [[10.018, 5.819, 4.606], [4.949, 8.733, 9.537], [3.368, 3.809, 0.531], [8.697, 5.531, 0.275], [2.452, 8.118, 0.096], [1.688, 3.022, 9.075], [2.826, 10.082, 3.07], [2.582, 8.646, 8.095], [9.559, 2.921, 6.726], [8.381, 2.391, 0.896], [3.301, 2.337, 5.998], [5.474, 7.837, 4.426], [7.972, 7.46, 2.686], [0.06, 9.486, 8.229], [7.034, 10.371, 2.752], [0.657, 6.388, 8.372], [2.76, 7.66, 4.816], [0.839, 1.277, 7.029], [9.845, 9.072, 3.777], [0.164, 4.586, 1.81], [6.586, 7.239, 0.221], [5.77, 1.323, 7.083], [0.012, 3.254, 4.046], [7.695, 8.706, 5.751], [4.997, 0.403, 4.354], [2.923, 2.015, 2.816], [7.623, 2.394, 4.745], [6.297, 6.939, 7.637], [2.906, 5.002, 3.059], [8.669, 10.087, 0.352], [4.338, 6.204, 9.704], [4.763, 2.32, 9.511], [10.504, 7.814, 0.098], [10.011, 3.89, 9.688], [0.383, 10.028, 1.585], [1.596, 5.792, 10.642], [5.47, 1.94, 1.679], [10.198, 7.91, 6.053], [1.614, 5.007, 5.699], [5.288, 3.086, 3.941], [6.768, 4.896, 8.96], [9.742, 0.888, 9.417], [7.351, 6.203, 5.445], [8.585, 8.026, 8.76], [4.988, 8.962, 6.713], [1.594, 0.082, 10.023], [2.48, 9.938, 5.937], [7.737, 2.248, 8.871], [4.063, 3.993, 7.775], [0.997, 0.577, 4.288], [3.225, 6.537, 7.177], [7.963, 4.453, 2.921], [6.259, 0.271, 10.118], [4.366, 7.996, 1.953], [9.272, 1.207, 3.218], [6.185, 4.272, 0.587], [3.882, 10.627, 0.705], [6.821, 3.967, 6.512], [7.568, 10.322, 8.189], [0.701, 2.135, 1.156], [3.692, 0.525, 8.163], [1.151, 7.072, 2.741], [5.51, 5.443, 2.786], [4.633, 5.348, 5.235], [9.054, 5.569, 7.632], [8.932, 0.441, 6.178]], "Sn": [[7.959, 3.76, 10.203], [5.509, 10.256, 8.227], [4.832, 4.275, 9.703], [9.032, 10.131, 2.309], [7.142, 5.981, 1.593], [2.018, 0.596, 1.512], [6.452, 1.474, 3.432], [4.072, 6.603, 3.667], [1.272, 3.815, 0.15], [0.959, 5.107, 3.63], [1.857, 10.489, 7.923], [10.299, 1.596, 5.224], [10.608, 2.404, 8.427], [0.01, 5.992, 6.524], [8.773, 7.473, 4.479], [3.007, 0.922, 4.655], [2.527, 6.896, 9.069], [9.01, 9.277, 7.208], [10.543, 9.834, 10.247], [9.603, 3.023, 2.334], [6.583, 4.493, 4.551], [9.599, 6.528, 9.478], [4.237, 3.546, 2.305], [7.605, 2.071, 6.81]]}}, "structure_relaxed_by_dft": {"cubic_cell_side_angstrom": 10.674, "positions_angstrom": {"Al": [[3.373, 4.91, 6.398], [7.96, 0.589, 9.719], [4.02, 8.811, 0.385], [4.192, 2.178, 7.56], [7.257, 5.457, 7.293], [6.187, 7.769, 6.031], [3.28, 8.287, 6.448], [5.849, 7.164, 9.342], [1.207, 7.18, 1.003], [5.022, 1.187, 0.151]], "In": [[5.101, 9.417, 3.159], [1.257, 8.973, 4.027]], "O": [[9.983, 5.789, 4.595], [4.928, 8.712, 9.509], [3.35, 3.782, 0.523], [8.674, 5.508, 0.291], [2.431, 8.121, 0.096], [1.685, 3.045, 9.033], [2.819, 10.038, 3.057], [2.571, 8.626, 8.076], [9.542, 2.938, 6.696], [8.348, 2.365, 0.881], [3.292, 2.346, 5.989], [5.462, 7.817, 4.407], [7.962, 7.452, 2.675], [0.068, 9.46, 8.21], [7.012, 10.331, 2.74], [0.648, 6.36, 8.36], [2.755, 7.636, 4.807], [0.836, 1.279, 7.004], [9.82, 9.05, 3.782], [0.148, 4.584, 1.797], [6.591, 7.231, 0.209], [5.754, 1.317, 7.056], [0.025, 3.243, 4.027], [7.684, 8.685, 5.729], [4.989, 0.399, 4.352], [2.924, 2.01, 2.806], [7.615, 2.384, 4.731], [6.276, 6.924, 7.614], [2.895, 4.982, 3.043], [8.644, 10.057, 0.344], [4.323, 6.198, 9.686], [4.767, 2.312, 9.486], [10.472, 7.791, 0.1], [9.979, 3.887, 9.667], [0.376, 9.998, 1.589], [1.609, 5.783, 10.627], [5.47, 1.932, 1.673], [10.201, 7.881, 6.042], [1.612, 4.978, 5.686], [5.274, 3.07, 3.939], [6.738, 4.884, 8.936], [9.727, 0.891, 9.397], [7.329, 6.187, 5.434], [8.561, 8.011, 8.726], [4.976, 8.941, 6.691], [1.596, 0.101, 10.008], [2.48, 9.913, 5.923], [7.719, 2.24, 8.843], [4.05, 3.987, 7.763], [1.0, 0.578, 4.266], [3.203, 6.516, 7.163], [7.942, 4.431, 2.912], [6.249, 0.259, 10.094], [4.352, 7.951, 1.938], [9.245, 1.198, 3.2], [6.155, 4.258, 0.595], [3.877, 10.597, 0.707], [6.787, 3.949, 6.498], [7.557, 10.305, 8.161], [0.693, 2.133, 1.162], [3.688, 0.528, 8.154], [1.14, 7.053, 2.746], [5.499, 5.427, 2.777], [4.62, 5.333, 5.219], [9.018, 5.548, 7.616], [8.917, 0.443, 6.153]], "Sn": [[7.925, 3.748, 10.177], [5.501, 10.228, 8.2], [4.809, 4.269, 9.684], [9.003, 10.089, 2.303], [7.123, 5.976, 1.59], [2.009, 0.592, 1.517], [6.442, 1.463, 3.424], [4.056, 6.586, 3.649], [1.259, 3.811, 0.149], [0.952, 5.089, 3.615], [1.856, 10.472, 7.911], [10.276, 1.601, 5.201], [10.577, 2.408, 8.399], [0.006, 5.949, 6.515], [8.759, 7.446, 4.468], [3.005, 0.925, 4.648], [2.511, 6.887, 9.05], [8.998, 9.259, 7.181], [10.522, 9.809, 10.224], [9.567, 3.015, 2.321], [6.562, 4.482, 4.538], [9.555, 6.513, 9.461], [4.237, 3.539, 2.294], [7.587, 2.064, 6.789]]}}, "run_times": ["melt and quench on the learned potential PET-MAD-S 1.6 (with VASP's single points, to correct its pressure), 6 runs (99 to 102 atoms): 2,075 to 4,563 s each on 16 vCPUs (AMD EPYC, Intel Xeon).", "r²SCAN+rVV10 relaxation in VASP, 6 runs (99 to 102 atoms): 373 to 646 s each on 16 vCPUs (AMD EPYC, Intel Xeon).", "r²SCAN response to a field in VASP, 4 runs (99 to 102 atoms): 1,548 to 2,345 s each on 16 vCPUs (AMD EPYC, Intel Xeon).", "r²SCAN+rVV10 force constants in VASP, 4 runs (99 to 102 atoms): 636 to 1,228 s each on 16 vCPUs (AMD EPYC, Intel Xeon).", "r²SCAN+rVV10 elastic constants in VASP, 6 runs (99 to 102 atoms): 840 to 2,113 s each on 16 vCPUs (AMD EPYC, Intel Xeon).", "HSE06 levels in VASP, 4 runs (99 to 102 atoms): 262 to 312 s each on 16 vCPUs (AMD EPYC).", "r²SCAN optical spectrum in VASP, 4 runs (99 to 102 atoms): 1,617 to 1,977 s each on 16 vCPUs (AMD EPYC)."]}